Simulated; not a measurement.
{"formula": "Co5Ni6Pd", "space_group": "Cmmm", "property": "Bader charges", "method": {"name": "r²SCAN, with Bader's analysis of the density", "program": "our DFT code", "known_error": "In our tests on over 100 crystals, our DFT code's and VASP's mean charges of an element differed by 0.01 e in the median, and by about 0.3 e at most, in perchlorates, where our DFT code's match a calculation with all the electrons."}, "notes": ["Sites are numbered by element in the order of the structure's list, and are given only where an element's atoms differ by 0.05 e or more.", "A Bader charge is not an oxidation state: in a salt it's usually smaller, and in an alloy it also counts how the atoms share the space.", "Our own script averages the atoms' charges, and gives any maximum of the density on a bond between two like atoms of a non-metal or metalloid to those atoms.", "Electrons between the atoms, as in an electride, count as an atom's unless the density has a maximum there.", "The remaining notes are on the crystal's structure and ground state.", "r²SCAN puts the magnetic metals Cr, Fe and Co too low in energy beside many of their compounds, so one that has been made can seem unstable, most of all where that element is among its competing phases.", "r²SCAN can give a metal moments that are too large, or that the real one lacks, and can choose the wrong order."], "structure": {"cell": {"a": 3.518, "b": 10.4, "c": 7.229}, "sites": [["Co", "2a", 0, 0, 0], ["Co", "4i", 0, 0.3343, 0], ["Co", "4j", 0, 0.3229, 0.5], ["Ni", "4l", 0, 0.5, 0.2425], ["Ni", "8n", 0, 0.1691, 0.2436], ["Pd", "2d", 0, 0, 0.5]], "relaxed_in": "r²SCAN", "starting_structure": "a calculated one from the Alexandria database"}, "values": {"mean_charges_e": {"Co": 0.18, "Ni": -0.08, "Pd": -0.45}, "charges_of_unlike_sites_e": {"Co1": 0.13, "Co2": 0.16, "Co3": 0.23}, "mean_basin_volumes_Å3": {"Co": 10.5, "Ni": 10.9, "Pd": 14.7}}, "ground_state": {"method": "r²SCAN", "program": "our DFT code", "energy_above_hull_meV_per_atom": 33, "magnetic_order": "ferromagnetic"}, "run_times": {"this_property": ["Our DFT code, r²SCAN single point with Bader charges (12 atoms, 750 k-points, spin-polarised): 2.3 min on 16 vCPUs (Intel Xeon)."]}}